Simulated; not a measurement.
{"formula": "Al2(PO4)(OH)3", "space_group": "C2/m", "property": "orbital make-up of the electronic states", "method": {"name": "r²SCAN, with Löwdin's projections of the states", "program": "our DFT code", "known_error": "In our tests on 61 crystals, our DFT code and VASP agreed within 0.05 eV on a centre and 1 point on a share nine times in ten, but another choice of orbitals often changes a share by 10 to 60% of itself, and typically moves a centre by 0.1 eV, or by 0.3 for an early metal's d and 0.7 for a metal's p."}, "notes": ["Our DFT code projects the states on free atoms' orbitals, made orthogonal by Löwdin's method, and our own script averages over energy, so counts and shares are approximate.", "A shell's centre is the mean energy of the middle 80% of its filled states, over all its element's atoms, and its marks are the means around their 10% and 90% points. Its count includes its share of the bonds, so a formally empty shell has one too.", "What a shell has below the lowest energy that is counted, as in the 2s bands of N, O and F, is left out, so its count can be short.", "Energies are from the valence-band top, and states are counted down to −12 eV. A shell may have gaps between its marks, so its centre is a mean and needn't be a level. Weight in a distant band can pull a mark far out, and the centre too.", "The shares of the highest filled and the lowest empty state are means over any states that are degenerate with them. Those within 0.3 eV can differ, since a flatter band nearby can outweigh that state.", "The remaining notes are on the crystal's structure and ground state.", "The gap in r²SCAN is typically 20 to 30% too narrow, by our tests."], "caution": "Some of these results are doubtful; see the notes after them.", "structure": {"cell": {"a": 13.173, "b": 8.016, "c": 5.071, "beta": 112.35}, "sites": [["Al", "4g", 0, 0.1989, 0], ["Al", "4i", 0.1868, 0, 0.9735], ["H", "4i", 0.1309, 0, 0.3977], ["H", "8j", 0.1037, 0.2497, 0.6786], ["P", "4i", 0.3508, 0, 0.6226], ["O", "4i", 0.0864, 0, 0.1949], ["O", "4i", 0.2549, 0, 0.7244], ["O", "4i", 0.3028, 0, 0.2943], ["O", "8j", 0.0801, 0.3423, 0.2855], ["O", "8j", 0.105, 0.1813, 0.8367]], "relaxed_in": "r²SCAN", "starting_structure": "a calculated one from the Materials Project"}, "values": {"filled_shells": {"Al 3p": {"electrons_per_atom": 0.7, "centre_eV": -4.41, "lower_mark_eV": -7.5, "upper_mark_eV": -1.9}, "H 1s": {"electrons_per_atom": 0.3, "centre_eV": -6.19, "lower_mark_eV": -7.9, "upper_mark_eV": -3.6}, "P 3p": {"electrons_per_atom": 1.1, "centre_eV": -5.19, "lower_mark_eV": -6.6, "upper_mark_eV": -2.3}, "O 2p": {"electrons_per_atom": 5.1, "centre_eV": -2.95, "lower_mark_eV": -6.9, "upper_mark_eV": -0.5}}, "shares_within_0.3_eV_of_the_valence_band_top_percent": {"O 2p": 99, "the rest": 1}, "shares_within_0.3_eV_of_the_conduction_band_bottom_percent": {"H 1s": 23, "Al 3p": 6, "O 2p": 2, "the rest": 68}, "shares_of_the_highest_filled_state_percent": {"O 2p": 99, "the rest": 1}, "shares_of_the_lowest_empty_state_percent": {"H 1s": 25, "Al 3p": 2, "O 2p": 1, "the rest": 72}}, "ground_state": {"method": "r²SCAN", "program": "our DFT code", "energy_above_hull_meV_per_atom": 0, "magnetic_order": "none"}, "notes_on_the_results": {"notes": ["The rest of the states lies in shells that aren't named, such as most elements' outer s, or in no orbital, as between the atoms. At the conduction-band bottom it is so large that the named shells are a poor description."]}, "run_times": {"this_property": ["Our DFT code, r²SCAN single point with density of states (26 atoms, 96 k-points, 972-point k-mesh for the density of states): 24 s on 16 vCPUs (AMD EPYC)."]}}